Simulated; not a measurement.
{"formula": "CrMn2Pt", "space_group": "P4/mmm", "property": "optical response and colour of a metal", "method": {"name": "r²SCAN", "program": "dft", "known_error": "In our tests on 21 metals, its reflectance near 633 nm missed the measured one by 4 percentage points in the median, but by 19 to 28 in copper, TiN and AuAl₂, and in an earlier test by 38 in VN."}, "notes": ["The spectrum is that of independent particles, without local fields or spin–orbit coupling. The free electrons' damping isn't calculated, but taken as 0.1 eV. The transitions between bands are smeared by 0.1 eV, and their lifetimes, which would smooth peaks and dips, are left out.", "A reflectance is a flat surface's at normal incidence, and the colour is that of its mirror reflection in daylight. They and ε are means over polarisations. The film is free-standing and has that mean ε, and the sunlight is AM1.5G. The sphere is far smaller than the wavelength, and a value for a range is a mean over photon energy.", "These are the figures of the magnetic order that is given, and can change much with that order. The plasma energy and colour can be far off if the moments are false.", "The lowest plasmon is taken as the first energy at which ε₁ rises through zero with an ε₂ under 2, or under 5 if that zero is sharp. The strongest peak of energy loss can lie far higher. Over 8 eV ε₁ often grazes zero, so the plasmon can be many eV wide, and another zero could have counted. Its energy hasn't been tested against measurement.", "The remaining notes are on the crystal's structure and ground state.", "r²SCAN can give a metal moments that are too large, or that the real one lacks, and can choose the wrong order.", "r²SCAN's large moments on Mn made several metals' volumes over 5% too large in our tests."], "values": {"unscreened_plasma_energy_of_free_electrons_eV": 4.46, "least_unscreened_plasma_energy_over_polarisations_eV": 3.81, "polarisation_of_plasmon_and_onset": "along c", "lowest_plasmon_eV": 11.41, "interband_onset_eV": null, "reflectance_percent": {"450 nm": 56, "550 nm": 59, "633 nm": 59, "650 nm": 59}, "permittivity_at_633_nm": {"ε1": 4.3, "ε2": 31}, "interband_ε2": {"0.5 eV": 3.6, "0.75 eV": 5.7, "1 eV": 8.9, "1.25 eV": 20, "1.5 eV": 36, "2 eV": 30, "3 eV": 14, "5 eV": 8.4}, "colour_CIELAB": {"L*": 81, "a*": 0, "b*": 3, "C*": 3}, "sunlight_absorbed_by_an_opaque_piece_percent": 44, "daylight_through_a_10_nm_film_percent": 16, "width_of_hyperbolic_range_eV": 0.09, "absorption_of_a_small_sphere_in_water_um2_per_um3": {"400 to 700 nm": 12, "700 to 1350 nm": 3.3}, "mean_interband_ε2_from_800_to_2500_nm": 15}, "structure": {"cell": {"a": 3.944, "c": 3.697}, "sites": [["Cr", "1a", 0, 0, 0], ["Mn", "2e", 0, 0.5, 0.5], ["Pt", "1c", 0.5, 0.5, 0]], "relaxed_in": "r²SCAN", "starting_structure": "a calculated one from the Alexandria database"}, "ground_state": {"method": "r²SCAN", "program": "dft", "energy_above_hull_meV_per_atom": 0, "magnetic_order": "ferrimagnetic"}, "notes_on_the_results": {"notes": ["The free electrons' plasma energy is 4.46 eV (3.8 across c and 5.5 along c). The plasmon is given for light polarised along c, where the crystal conducts best. That polarisation's ε₁ first rises through zero at 0.98 eV, but with an ε₂ of 8.3 that is too damped to count as a plasmon. The lowest zero that is sharp, or has little loss, is the plasmon at 11.41 eV.", "Up to 8 eV, the mean ε₂ of the transitions between bands has local peaks of 36 at 1.6 eV and 18 at 4.0 eV. For light polarised along c, the ε₂ of the transitions between bands is already over 1 at 0.3 eV, the lowest energy that is looked at, so no onset is given. But it falls under 1 higher up. Counting only energies below 5 eV, it stays there longest from 0.34 eV, and that stretch ends at 0.58 eV. A clear window, in which it stays under 1 just above the plasmon, is looked for only where the plasmon lies under 5 eV.", "At 633 nm, depending on the polarisation, it reflects 57% across c and 61% along c, a contrast of 4 points.", "Between 0.5 and 5 eV, a small sphere of it in water absorbs with its most prominent peak at 3.47 eV, where its cross-section for each volume is 27 μm² per μm³ and ε is −0.11 + 13i for the polarisation that absorbs most. By 5 eV that cross-section has risen further, to 63. The sphere's plasmon needs ε₁ near −3.5 and a small ε₂.", "From 0.79 eV to 0.88 eV the crystal is hyperbolic: ε₁ is negative for one polarisation and positive for another, and in both larger in size than ε₂. The loss matters least at 0.84 eV, where ε is 14 + 9.9i across c and −13 + 9.2i along c. Its lower end is set by the positive ε₁, and just beyond it ε is 9.4 + 10i across c. Its upper end is set by the negative ε₁, and just beyond it ε is −8.1 + 8.7i along c."]}, "run_times": {"this_property": ["r²SCAN single point with independent-particle optics (4 atoms, 3,456 k-points, 74 bands, k·p interpolation between the k-points, spin-polarised): 2.3 min on 4 vCPUs (AMD EPYC)."]}}